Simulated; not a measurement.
{"formula": "CuPdSe4", "space_group": "P2/c", "property": "optical response and colour of a metal", "method": {"name": "r²SCAN", "program": "dft", "known_error": "In our tests on 21 metals, its reflectance near 633 nm missed the measured one by 4 percentage points in the median, but by 19 to 28 in copper, TiN and AuAl₂, and in an earlier test by 38 in VN."}, "notes": ["The spectrum is that of independent particles, without local fields or spin–orbit coupling. The free electrons' damping isn't calculated, but taken as 0.1 eV. The transitions between bands are smeared by 0.1 eV, and their lifetimes, which would smooth peaks and dips, are left out.", "A reflectance is a flat surface's at normal incidence, and the colour is that of its mirror reflection in daylight. They and ε are means over polarisations. The film is free-standing and has that mean ε, and the sunlight is AM1.5G. The sphere is far smaller than the wavelength, and a value for a range is a mean over photon energy.", "The lowest plasmon is taken as the first energy at which ε₁ rises through zero with an ε₂ under 2, or under 5 if that zero is sharp. The strongest peak of energy loss can lie far higher. Over 8 eV ε₁ often grazes zero, so the plasmon can be many eV wide, and another zero could have counted. Its energy hasn't been tested against measurement."], "values": {"unscreened_plasma_energy_of_free_electrons_eV": 2.76, "least_unscreened_plasma_energy_over_polarisations_eV": 2.61, "polarisation_of_plasmon_and_onset": "in the direction in which the crystal conducts best", "lowest_plasmon_eV": 19.02, "interband_onset_eV": null, "reflectance_percent": {"450 nm": 49, "550 nm": 47, "633 nm": 48, "650 nm": 48}, "permittivity_at_633_nm": {"ε1": 6.1, "ε2": 18}, "interband_ε2": {"0.5 eV": 32, "0.75 eV": 14, "1 eV": 8.2, "1.25 eV": 13, "1.5 eV": 20, "2 eV": 18, "3 eV": 13, "5 eV": 4.8}, "colour_CIELAB": {"L*": 75, "a*": 0, "b*": -2, "C*": 2}, "sunlight_absorbed_by_an_opaque_piece_percent": 52, "daylight_through_a_10_nm_film_percent": 25, "width_of_hyperbolic_range_eV": 0.0, "absorption_of_a_small_sphere_in_water_um2_per_um3": {"400 to 700 nm": 15, "700 to 1350 nm": 5.4}, "mean_interband_ε2_from_800_to_2500_nm": 15}, "structure": {"cell": {"a": 7.941, "b": 4.016, "c": 9.182, "beta": 122.71}, "sites": [["Cu", "2e", 0, 0.0332, 0.25], ["Pd", "2b", 0.5, 0.5, 0], ["Se", "4g", 0.1981, 0.4101, 0.7107], ["Se", "4g", 0.2915, 0.0958, 0.5368]], "relaxed_in": "r²SCAN", "starting_structure": "a calculated one from the Alexandria database"}, "ground_state": {"method": "r²SCAN", "program": "dft", "energy_above_hull_meV_per_atom": 50, "magnetic_order": "none"}, "notes_on_the_results": {"notes": ["The free electrons' plasma energy is 2.76 eV (3.0 at 13° from a, 2.6 along b and 2.6 at 46° from c). The plasmon is given for light polarised in the direction in which the crystal conducts best. That polarisation's ε₁ first rises through zero at 0.98 eV, but with an ε₂ of 12 that is too damped to count as a plasmon. The lowest zero that is sharp, or has little loss, is the plasmon at 19.02 eV.", "Up to 8 eV, the mean ε₂ of the transitions between bands has a local peak of 20 at 1.5 eV. For light polarised in the direction in which the crystal conducts best, the ε₂ of the transitions between bands is already over 1 at 0.3 eV, the lowest energy that is looked at, so no onset is given. A clear window, in which it stays under 1 just above the plasmon, is looked for only where the plasmon lies under 5 eV.", "At 633 nm, depending on the polarisation, the reflectance runs from 45 to 49%, a contrast of 4 points.", "The absorption of a small sphere of it in water has no strong, clear peak between 0.5 and 5 eV, but rises to 54 μm² per μm³ by 5 eV. The sphere's plasmon needs ε₁ near −3.5 and a small ε₂.", "From 3.97 eV to 8 eV, the highest that is looked at, ε₁ is negative for one polarisation and positive for another, and that is the widest of several such stretches. But to count as hyperbolic it has to be larger in size than ε₂ in both, and no such range is 0.05 eV wide. Within that stretch it comes nearest at 4.84 eV, where ε is −3.3 + 7.0i at 7° from c and 2.4 + 3.6i nearly perpendicular to the bc plane."]}, "run_times": {"this_property": ["r²SCAN single point with independent-particle optics (12 atoms, 270 k-points, 183 bands, k·p interpolation between the k-points): 49 s on 16 vCPUs (AMD EPYC)."]}}